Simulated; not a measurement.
{"film": "amorphous InGaZnO₄ of low density (4.75 g/cm³)", "defect": "one added H", "method": "Plane-wave PAW DFT in VASP 6.6.1, with the potentials In_d, Ga_d_GW, Zn, O and H, at 450 eV, in a periodic amorphous cell of about 72 metal atoms, made self-consistent at the one k-point (¼, ¼, ¼). Each run begins with a rough one in PBEsol, which in a charged cell gives a BRMIX warning, as it starts from neutral atoms. Every run is a single point at a structure that r²SCAN relaxed in our DFT code, in a cell that a learned potential had quenched. A defect's structure is a minimum from a search about one site. It needn't be the lowest there, nor its charge the stable one. The cell has one defect for about 100 O, and a uniform background cancels any charge. Its O are matched to the perfect film's by the least movement, which also names any vacant site, and a distance from the defect is from the nearest of that site and its H. r²SCAN and LAK are meta-GGAs, and HSE06 is a screened hybrid. A quadrupole coupling, as NMR sees it, is C_Q = eQV_zz/h, where V_zz is the largest principal value in size of the electric field gradient at the nucleus, with the atoms at rest and no spin. η is that tensor's asymmetry, from 0 to 1, and near 1 the sign of C_Q means little. Q is 2.85783 for ²H, −25.58 for ¹⁷O, 772 for ¹¹⁵In, 107 for ⁷¹Ga and 122 for ⁶⁷Zn, in mb (Pyykkö, Mol. Phys. 116, 1328, 2018), the last good to 8%. The cores are frozen, so their polarisation is left out. The atoms described are any H, any hydroxyl's O, the nearest metal to any H on metal and, where electrons are trapped, the nearby metal or pair of metals whose spheres gain most s electrons in r²SCAN. Beside an H, those must also match the metals that hold the electrons in our DFT code. If that leaves no O or no metal, the most changed one is added, which is that within 4 Å whose 1s level the defect moves most, up or down. In, Ga and Zn count as bonded to O within 2.65, 2.35 and 2.5 Å, and to H within 2.45, 2.2 and 2.25, and H to O within 1.3.", "film's_making": "The film is modelled by 8 cubic, periodic and stoichiometric cells of 168 atoms, with no surface and no hydrogen of their own. A learned potential cooled each from a melt, at 10 K/ps from 1,900 to 700 K, in a swollen box that it then released, which left it less dense, with wider voids. r²SCAN relaxed the cells to zero pressure, though a cube keeps a shear stress of about 1 GPa, and aged them: it put a vacancy (neutral, and +2) or a proton at each O, or a hydride beside each metal atom, relaxed, undid that and relaxed again, and kept any form that was over 0.04 eV lower with no O–O or metal–metal bond. A wider search can still find lower ones. A sputtered or ALD film isn't made so, and its structure may differ.", "known_errors": "Against PySCF's r²SCAN with all electrons in 11 small molecules, the gradients at In, Ga and Zn were on average 10 to 12% too small with the usual potentials, and 2 to 4% with semicore ones, which free the next s and p shells. With either they were about 4% too small at O, and 3% too large at H. In four cells of amorphous InGaZnO₄, semicore potentials raised In's by 10%, Ga's by 9% and Zn's by 4%. No value here is corrected for that. In five defects' cells with the usual potentials, a cutoff of 600 eV or four k-points moved an element's in r²SCAN by under 1% on average. No larger cell was tried, and no second code has repeated a film.", "lab_check": "Against seven measured couplings of Zn, Ga and O in crystalline oxides and hydroxides, r²SCAN's median miss was 20%, which misses our bar of 15%, LAK's 20% and HSE06's 18%. r²SCAN's were 20 to 26% too small at three Ga, 43% at the one Zn, and up to 17% too large at three O. With semicore potentials, which we tried afterwards, its median miss was 18%. We found none at In or H, or in a film.", "series": "Quadrupole couplings: added H atoms in amorphous InGaZnO₄ of low density (4.75 g/cm³)", "cell": {"name": "cell 1, site 149", "atoms_with_no_defect": "In24 Ga24 Zn24 O96", "side_Å": 13.92, "film's_density_g/cm³": 4.75}, "charge": "+1", "hydrogen_is": "a hydroxyl", "atoms_within_4_Å_of_the_defect_or_described_below,_by_their_numbers_in_this_cell,_xyz_in_Å": "H 168: 0.00 0.00 0.00; O 153: -0.33 -0.91 -0.12; O 81: 0.07 1.81 -0.81; In 17: -2.41 -0.82 0.30; In 1: 0.16 0.60 -2.53; In 10: 1.09 -2.64 0.76; Ga 39: -0.89 2.90 0.31; O 149: -1.56 2.10 1.80; O 125: 0.11 -2.15 2.47; Zn 67: -0.98 -2.48 -2.01; O 89: 2.68 -1.93 -0.54; O 156: 0.67 -1.66 -2.86; O 111: 2.24 0.47 -2.60; O 145: -1.75 0.14 -3.01; O 113: -3.46 0.73 -0.45; Ga 45: 2.44 -1.33 -2.24; O 106: -0.03 -3.73 -0.68; O 133: -3.15 -0.08 2.25; Zn 51: 1.05 3.45 -1.43; O 138: -2.88 -2.16 -1.52", "nuclei": [{"nucleus": "²H of atom 168", "is": "a hydroxyl's H", "neighbours_(and_how_many_O_each_metal_has)": "nearest O at 0.979 and 1.98 Å; its O has In at 2.12 Å (5 O), In at 2.40 Å (5 O)", "C_Q_MHz": {"r²SCAN": 0.255, "LAK": 0.255, "HSE06": 0.257}, "η": {"r²SCAN": 0.05, "LAK": 0.05, "HSE06": 0.05}}, {"nucleus": "¹⁷O of atom 153", "is": "a hydroxyl's O", "neighbours_(and_how_many_O_each_metal_has)": "In at 2.12 Å (5 O), In at 2.40 Å (5 O); H at 0.979 Å", "from_the_defect_Å": 0.98, "in_the_perfect_film": "In at 2.07 Å (5 O), Zn at 2.13 Å (5 O), In at 2.22 Å (5 O), In at 2.27 Å (5 O)", "moved_from_there_Å": 0.38, "in_the_perfect_film_in_r²SCAN": {"C_Q_MHz": -3.07, "η": 0.95}, "C_Q_MHz": {"r²SCAN": 5.7, "LAK": -5.86, "HSE06": 5.84}, "η": {"r²SCAN": 0.99, "LAK": 0.93, "HSE06": 0.96}}, {"nucleus": "¹¹⁵In of atom 1", "is": "the most changed metal within 4 Å", "neighbours": "O at 2.03, 2.08, 2.10, 2.27 and 2.34 Å; nearest metal Zn at 2.93 Å", "from_the_defect_Å": 2.61, "in_the_perfect_film": "O at 2.04, 2.05, 2.12, 2.22 and 2.36 Å; nearest metal Ga at 2.94 Å", "moved_from_there_Å": 0.56, "in_the_perfect_film_in_r²SCAN": {"C_Q_MHz": 257, "η": 0.75}, "C_Q_MHz": {"r²SCAN": -362, "LAK": -360, "HSE06": -386}, "η": {"r²SCAN": 0.8, "LAK": 0.8, "HSE06": 0.78}}], "other_atoms_within_4_Å": {"columns": "the atom (and its neighbours), its distance from the defect in Å, C_Q in MHz in the perfect film in r²SCAN, the same here in r²SCAN, LAK and HSE06, and η here in r²SCAN", "rows": ["O 81 (InGaZn) 1.98 -4.97 -4.75 -4.41 -4.98 0.77", "In 17 (5 O) 2.56 318 233 229 246 0.96", "In 10 (5 O) 2.96 207 256 252 270 0.88", "Ga 39 (4 O) 3.05 17.4 16.8 16.8 17.5 0.57", "O 149 (In2Ga) 3.18 -5.67 -5.55 -5.13 -5.74 0.91", "O 125 (InZn2) 3.28 4.23 4.69 4.36 4.91 0.83", "Zn 67 (4 O, was 5 O) 3.34 18.7 -14.5 -14.8 -15.0 0.77", "O 89 (In2Ga) 3.35 4.39 4.53 4.18 4.69 0.21", "O 156 (In2GaZn) 3.38 4.17 3.37 3.13 3.56 0.23", "O 111 (In2Ga) 3.46 5.93 5.80 5.34 6.05 0.11", "O 145 (InZn2) 3.48 -3.75 -3.52 -3.18 -3.76 0.73", "O 113 (In2Zn) 3.56 4.93 4.91 4.40 5.17 0.19", "Ga 45 (4 O) 3.56 -13.4 15.2 15.2 15.9 0.98", "O 106 (InGaZn2) 3.79 3.17 2.98 2.91 3.02 0.10", "O 133 (In4) 3.87 2.13 2.23 1.85 2.45 0.46", "Zn 51 (4 O) 3.88 29.3 -26.8 -27.1 -28.1 0.79", "O 138 (In2GaZn) 3.91 -2.93 -2.94 -2.82 -3.05 0.69"]}, "run_times": ["r²SCAN ground state, with core levels and field gradients, in VASP, 2 runs (168 to 169 atoms): 685 to 1,091 s each on 16 vCPUs (AMD EPYC).", "LAK ground state, with core levels and field gradients, in VASP (169 atoms): 677 s on 16 vCPUs (Intel Xeon).", "HSE06 ground state, with core levels and field gradients, in VASP (169 atoms): 2,592 s on 16 vCPUs (AMD EPYC)."]}